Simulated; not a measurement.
{"formula": "VMnRuGa", "space_group": "F-43m", "property": "altermagnetism and spin splitting", "method": {"name": "r²SCAN", "program": "dft", "known_error": "Its classing of a given order agreed with a second analysis for all 137 antiferromagnets in our tests, so it is as sure as the calculated order and structure."}, "notes": ["The remaining notes are on the crystal's structure and ground state.", "r²SCAN can give a metal moments that are too large, or that the real one lacks, and can choose the wrong order."], "caution": "The crystal's structure or ground state is in some doubt; see the notes after the results.", "structure": {"cell": {"a": 5.97}, "sites": [["V", "4a", 0, 0, 0], ["Mn", "4c", 0.25, 0.25, 0.25], ["Ru", "4d", 0.75, 0.75, 0.75], ["Ga", "4b", 0.5, 0.5, 0.5]], "relaxed_in": "r²SCAN", "starting_structure": "a calculated one from the Open Quantum Materials Database"}, "values": {"is_altermagnet": false, "largest_spin_moment_within_a_sphere_μB": 3.08}, "ground_state": {"method": "r²SCAN", "program": "dft", "energy_above_hull_meV_per_atom": 90, "magnetic_order": "antiferromagnetic"}, "notes_on_the_results": {"notes": ["In the calculated order, spins are opposed in 3/4 of the Mn–V pairs at 2.58 Å. The real crystal's pattern can be another.", "It isn't an altermagnet, since a translation takes one spin's atoms to the other's, which makes the two spins' bands the same at every k-point. None of the orders that were searched is one.", "The remaining notes are on the crystal's structure and ground state.", "In its magnetic order, a distortion strains the crystal by up to 1.2% and shifts atoms by up to 0.04 Å, which is averaged out in the structure that is given."]}}